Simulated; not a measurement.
{"formula": "PrZr3F15", "space_group": "R3m", "property": "band gap under pressure", "method": {"name": "r²SCAN, from cells of slightly less and more volume with the shape and atoms relaxed, at 0 K", "program": "our DFT code", "known_error": "In our tests of r²SCAN on nine mostly stiff crystals without moments, the gap's dE/d ln V was on average 1.0 eV from the measured one and its dE/dP 7 meV per GPa, though a soft crystal's error per GPa can be many times that; none of those tests used our PAW files with 4f in the core."}, "notes": ["With 4f held in the core, the band edges are those of the other electrons, and the real crystal may have a 4f level between them.", "The remaining notes are on the crystal's structure and ground state.", "Pr is calculated as trivalent, with its 4f electrons held in the core, so their moment and levels are left out. Its PAW file is pslibrary's, regenerated with an added f projector that was set by agreement with VASP.", "Pr's filled 4f level can really lie above the anions' bands, and narrow the gap greatly.", "The gap in r²SCAN is usually too narrow, unless a real 4f level lies inside it."], "caution": "Some of these results are doubtful; see the notes after them.", "structure": {"cell": {"a": 12.355, "c": 6.183}, "sites": [["Pr", "3a", 0, 0, 0.0016], ["Zr", "9b", 0.1439, 0.8561, 0.496], ["F", "9b", 0.0741, 0.9259, 0.2868], ["F", "9b", 0.0794, 0.9206, 0.7359], ["F", "9b", 0.2197, 0.7803, 0.6797], ["F", "18c", 0.0803, 0.3748, 0.2725]], "relaxed_in": "r²SCAN", "starting_structure": "a measured one from the Crystallography Open Database"}, "values": {"gap_slope_with_pressure_meV_per_GPa": 65.5, "gap_slope_with_log_volume_eV": -5.35, "least_direct_gap_slope_with_log_volume_eV": -5.12, "hydrostatic_bulk_modulus_GPa": 81.7}, "ground_state": {"method": "r²SCAN", "program": "our DFT code", "energy_above_hull_meV_per_atom": 16, "band_gap_eV": 6.74, "magnetic_order_without_4f_moments": "none"}, "notes_on_the_results": {"notes": ["With 2% less and more volume (steps of 0.02 in ln V), and the shape and atoms relaxed, the pressure changes by +1.64 and −1.63 GPa, which is a bulk modulus of 81.7 GPa. Each 1% of volume changes a by 0.28% and c by 0.44%.", "The r²SCAN gap changes by +104 meV when squeezed and by −110 meV when stretched, so dE/d ln V is −5.35 eV and dE/dP is 65.5 meV per GPa.", "The least direct gap changes by +102 meV when squeezed and by −103 meV when stretched, so its dE/d ln V is −5.12 eV and its dE/dP is 62.6 meV per GPa.", "Its elastic constants didn't settle whether the structure is mechanically stable, and these results are for it with its symmetry kept."]}, "run_times": {"this_property": ["Our DFT code, r²SCAN relaxation in a fixed cell, 7 runs (19 atoms, 135 k-points): from 19 s (5 steps) to 28 s (4 steps) on 16 vCPUs (AMD EPYC), summing to 2.7 min.", "Our DFT code, r²SCAN single point with band energies, 3 runs (19 atoms, 54 k-points, bands at 28 k-points): 22 to 23 s each on 4 vCPUs (AMD EPYC), summing to 67 s.", "Together these used 48 vCPU-minutes."]}}